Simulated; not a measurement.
{"formula": "AgSn2GeTe4", "space_group": "P2/m", "property": "optical response and colour of a metal", "method": {"name": "r²SCAN+rVV10", "program": "dft", "known_error": "In our tests on 21 metals, its reflectance near 633 nm missed the measured one by 4 percentage points in the median, but by 19 to 28 in copper, TiN and AuAl₂, and in an earlier test by 38 in VN."}, "notes": ["The spectrum is that of independent particles, without local fields or spin–orbit coupling. The free electrons' damping isn't calculated, but taken as 0.1 eV. The transitions between bands are smeared by 0.1 eV, and their lifetimes, which would smooth peaks and dips, are left out.", "A reflectance is a flat surface's at normal incidence, and the colour is that of its mirror reflection in daylight. They and ε are means over polarisations. The film is free-standing and has that mean ε, and the sunlight is AM1.5G. The sphere is far smaller than the wavelength, and a value for a range is a mean over photon energy. The dip is the lowest clear local minimum from 390 to 750 nm, and its place is only rough.", "The lowest plasmon is taken as the first energy at which ε₁ rises through zero with an ε₂ under 2, or under 5 if that zero is sharp. The strongest peak of energy loss can lie far higher. Over 8 eV ε₁ often grazes zero, so the plasmon can be many eV wide, and another zero could have counted. Its energy hasn't been tested against measurement."], "values": {"unscreened_plasma_energy_of_free_electrons_eV": 3.44, "least_unscreened_plasma_energy_over_polarisations_eV": 3.17, "polarisation_of_plasmon_and_onset": "in the direction in which the crystal conducts best", "lowest_plasmon_eV": 15.15, "interband_onset_eV": null, "reflectance_percent": {"450 nm": 64, "550 nm": 61, "633 nm": 62, "650 nm": 63}, "permittivity_at_633_nm": {"ε1": -4.6, "ε2": 29}, "dip_in_reflectance": {"wavelength_nm": 580, "reflectance_percent": 60}, "interband_ε2": {"0.5 eV": 26, "0.75 eV": 39, "1 eV": 47, "1.25 eV": 49, "1.5 eV": 49, "2 eV": 28, "3 eV": 20, "5 eV": 3.5}, "plasmonic_quality_−ε1/ε2_at_633_nm": 0.16, "colour_CIELAB": {"L*": 82, "a*": 2, "b*": -3, "C*": 3}, "sunlight_absorbed_by_an_opaque_piece_percent": 36, "daylight_through_a_10_nm_film_percent": 15, "width_of_hyperbolic_range_eV": 0.0, "absorption_of_a_small_sphere_in_water_um2_per_um3": {"400 to 700 nm": 9.9, "700 to 1350 nm": 3.0}, "mean_interband_ε2_from_800_to_2500_nm": 44}, "structure": {"cell": {"a": 7.43, "b": 4.283, "c": 7.46, "beta": 109.65}, "sites": [["Ag", "1a", 0, 0, 0], ["Sn", "1e", 0.5, 0.5, 0], ["Sn", "1g", 0.5, 0, 0.5], ["Ge", "1f", 0, 0.5, 0.5], ["Te", "2m", 0.2355, 0, 0.743], ["Te", "2n", 0.2355, 0.5, 0.2462]], "relaxed_in": "r²SCAN+rVV10", "starting_structure": "a calculated one from the Alexandria database"}, "ground_state": {"method": "r²SCAN+rVV10", "program": "dft", "energy_above_hull_meV_per_atom": 20, "magnetic_order": "none"}, "notes_on_the_results": {"notes": ["The free electrons' plasma energy is 3.44 eV (3.9 at 32° from a, 3.2 along b and 3.2 at 52° from c). The plasmon is given for light polarised in the direction in which the crystal conducts best. That polarisation's ε₁ first rises through zero at 0.53 eV, but with an ε₂ of 31 that is too damped to count as a plasmon. The lowest zero that is sharp, or has little loss, is the plasmon at 15.15 eV.", "Up to 8 eV, the mean ε₂ of the transitions between bands has local peaks of 53 at 1.4 eV and 5.4 at 6.8 eV. For light polarised in the direction in which the crystal conducts best, the ε₂ of the transitions between bands is already over 1 at 0.3 eV, the lowest energy that is looked at, so no onset is given. A clear window, in which it stays under 1 just above the plasmon, is looked for only where the plasmon lies under 5 eV.", "The absorption of a small sphere of it in water has no strong, clear peak between 0.5 and 5 eV, but rises to 151 μm² per μm³ by 5 eV. The sphere's plasmon needs ε₁ near −3.5 and a small ε₂.", "From 6.40 eV to 6.66 eV, ε₁ is negative for one polarisation and positive for another, and that is the widest of several such stretches. But to count as hyperbolic it has to be larger in size than ε₂ in both, and no such range is 0.05 eV wide. Within that stretch it comes nearest at 6.49 eV, where ε is −0.34 + 4.3i along b and 0.33 + 3.9i at 21° from c."]}, "run_times": {"this_property": ["r²SCAN+rVV10 single point with independent-particle optics (8 atoms, 250 k-points, 125 bands, k·p interpolation between the k-points): 47 s on 16 vCPUs (AMD EPYC)."]}}